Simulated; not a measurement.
{"formula": "Cu2MnBr4", "space_group": "I-42m", "property": "refractive index and optical absorption", "method": {"name": "r²SCAN+U+rVV10 by independent particles, moved to HSE06's gap, without excitons, local fields, phonons or spin–orbit coupling", "program": "dft", "known_error": "We have no test on magnets, and in our tests on 54 other crystals with direct gaps over 1.2 eV, it missed the refractive index measured below the gap by 3% on average."}, "notes": ["In a magnet one shift for all transitions is crude, and those within an ion's own shell, which colour many such crystals, are missing.", "The onsets share the error of HSE06's gap. In our tests on 44 magnetic insulators of 3d metals, HSE06 missed the measured gap, mostly an edge of absorption, by 0.7 eV on average, and was usually too wide.", "The remaining notes are on the crystal's structure and ground state.", "r²SCAN binds monovalent Cu in halides too weakly against divalent Cu and the metal, by 0.3 to 0.5 eV for each Cu atom in our tests against measurement. So it makes the real CuCl, CuBr and CuI unstable, and halides with less Cu too stable.", "In our tests on five chlorides and bromides, the gap in r²SCAN with a U was up to 1.5 eV too narrow.", "r²SCAN+U+rVV10 can choose the wrong magnetic order, or give one to a crystal that really has none."], "caution": "The crystal's structure or ground state is in some doubt; see the notes after the results.", "values": {"refractive_index_at_long_wavelengths": 1.99, "electronic_permittivity": 3.96, "refractive_index_at_589_nm": 2.06, "birefringence_at_long_wavelengths": 0.002, "birefringence_at_589_nm": 0.0, "abbe_number": 18, "onset_of_direct_absorption_at_1_per_μm_eV": 3.0, "onset_above_band_gap_eV": 0.12, "onset_of_direct_absorption_at_10_per_μm_eV": 4.14, "direct_absorption_at_589_nm_per_μm": 0, "efficiency_of_an_ideal_solar_cell_0.5_μm_thick_by_direct_absorption_percent": 4.4}, "structure": {"cell": {"a": 5.631, "c": 11.144}, "sites": [["Cu", "4d", 0, 0.5, 0.25], ["Mn", "2a", 0, 0, 0], ["Br", "8i", 0.2352, 0.2352, 0.3757]], "relaxed_in": "r²SCAN+U+rVV10 (U = 1.7 eV on Mn)", "starting_structure": "a calculated one, made by putting other elements into a structure from the Materials Project or the Crystallography Open Database and relaxing it with the learned potential PET-OMat"}, "ground_state": {"method": "r²SCAN+U+rVV10", "program": "dft", "energy_above_hull_meV_per_atom": 64, "magnetic_order": "ferromagnetic", "kind_of_order_is_decided_in_this_method": false}, "notes_on_the_results": {"notes": ["Every transition is moved up by 1.29 eV, which makes the least direct gap 2.88 eV, as in HSE06. That is also its band gap.", "The transition across r²SCAN+U+rVV10's least direct gap, at Γ, is allowed: its Kane energy 2|p|²/m is 1.49 eV, as a mean over polarisations (2.2 across c and 0.00 along c). That is summed over the 2 transitions within about 0.03 eV of the lowest.", "Some polarisation reaches 1 per μm at 2.95 eV, and at 3.06 eV all of them do, a spread of 0.11 eV. By axis, it is first reached at 2.95 eV across c and 3.06 eV along c.", "Up to 10 eV, the mean ε₂, smoothed by 0.1 eV, has peaks of 2.5 at 4.7 eV, 4.1 at 7.5 eV and 6.9 at 9.4 eV.", "Sunlight (AM1.5G) offers 2.6 mA/cm² above the band gap of 2.88 eV, of which a film 500 nm thick on a mirror, with no reflection at its front, absorbs 1.9. With only the radiative loss of a perfect absorber with that gap, a film's efficiency would be 4.4%.", "The remaining notes are on the crystal's structure and ground state.", "The magnetic order is undecided, since the lowest states are too close to rank with confidence.", "The gap depends on the order: in r²SCAN+U+rVV10 and on the same k-points, another state, with opposed spins and no net moment, has a gap that is 0.24 eV wider."]}, "run_times": {"this_property": ["HSE06 single point with band energies (7 atoms, 75 k-points, bands at 4 k-points, spin-polarised): 32 s on 16 vCPUs (Intel Xeon).", "r²SCAN+U+rVV10 single point with independent-particle optics (7 atoms, 256 k-points, 81 bands, k·p interpolation between the k-points, spin-polarised): 2.3 min on 4 vCPUs (Intel Xeon).", "r²SCAN+U+rVV10 single point with independent-particle optics (7 atoms, 256 k-points, 1 k-point for the optics, 18 empty bands, spin-polarised): 1.7 min on 4 vCPUs (Intel Xeon).", "Together these used 25 vCPU-minutes."]}}